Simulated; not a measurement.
{"formula": "La2Pt15Ag2", "space_group": "R-3m", "property": "relaxed structure and formation energy", "method": {"name": "r²SCAN", "program": "our DFT code", "known_error": "On alloys and other crystals with few anions or none in our tests, it missed measured formation enthalpies by 0.05 eV per atom and volumes by 1.5% on average. Its competing phases and elements may have used any of our builds. Put on one zero, their energies agreed within 0.13 meV per atom in nine of ten, but about one magnetic run in fifty ended in another state."}, "notes": ["A learned potential took the relaxation's first steps, and DFT finished it. No distortion of lower symmetry was looked for, except any that an order of spins or orbitals brings, so the crystal may be unstable against one.", "The values with spin–orbit coupling rest on a further run, with no atom moved. All the others leave it out. In our tests on six compounds, our DFT code and VASP differed by 0.01 eV per atom on average in the coupling's effect on the formation energy.", "The hull is built from a list of measured and predicted phases of these elements, in the same method. Most of those were relaxed by a learned potential and then loosely by DFT, which in a few left the potential's cell as it was.", "In our tests the cohesive energies of 22 transition metals missed by 0.4 eV per atom on average, and a compound carries its elements' errors in proportion.", "The states at the Fermi level are averaged over about 0.1 eV.", "A label such as Pt1 counts that element's sites, in the structure's order.", "The formation energy is relative to double hcp La, fcc Pt and fcc Ag.", "Our list of phases has no other structure of this formula, so none was compared."], "structure": {"cell": {"a": 9.337, "c": 13.329}, "sites": [["La", "6c", 0, 0, 0.3436], ["Pt", "9d", 0.5, 0, 0.5], ["Pt", "18f", 0.3138, 0, 0], ["Pt", "18h", 0.165, 0.835, 0.4921], ["Ag", "6c", 0, 0, 0.0995]], "relaxed_in": "r²SCAN", "before_relaxation": {"source": "a calculated one from the Alexandria database", "space_group": "R-3m", "cell": {"a": 9.39, "c": 13.452}, "sites": [["La", "6c", 0, 0, 0.3435], ["Pt", "9d", 0.5, 0, 0.5], ["Pt", "18f", 0.3141, 0, 0], ["Pt", "18h", 0.1647, 0.8353, 0.4916], ["Ag", "6c", 0, 0, 0.0997]]}}, "values": {"formation_energy_eV_per_atom": -0.517, "energy_above_hull_meV_per_atom": 24, "cohesive_energy_eV_per_atom": 5.72, "band_gap_eV": 0.0, "states_at_fermi_level_per_eV_per_atom": 0.69, "unenhanced_sommerfeld_coefficient_mJ_per_K2_per_mol_of_atoms": 1.63, "density_g_per_cm3": 16.93, "volume_Å3_per_atom": 17.65, "magnetic_order": "none", "formation_energy_with_spin_orbit_eV_per_atom": -0.497, "band_gap_with_spin_orbit_eV": 0.0, "states_at_fermi_level_with_spin_orbit_per_eV_per_atom": 0.68, "dimensions_of_bonding": 3, "is_polar": false, "nearest_neighbours_Å": {"Ag–Ag": 2.65, "Pt–Pt": 2.67, "La–Pt": 3.21}, "neighbours": {"La": "18 Pt at 3.21 to 3.58 Å and 1 Ag at 3.25 Å", "Pt1": "8 Pt (4 at 2.67 and 4 at 2.71 Å), 2 Ag at 2.84 Å and 2 La at 3.58 Å [icosahedron]", "Pt2": "8 Pt at 2.67 to 2.93 Å, 2 La at 3.21 Å and 2 Ag at 3.22 Å", "Pt3": "8 Pt at 2.68 to 2.76 Å, 1 Ag at 2.90 Å and 3 La (1 at 3.32, 1 at 3.45 and 1 at 3.53 Å) [icosahedron]", "Ag": "1 Ag at 2.65 Å, 12 Pt (3 at 2.84, 3 at 2.90 and 6 at 3.22 Å) and 1 La at 3.25 Å"}, "lowest_mixture_of_other_formulas": [{"formula": "LaPt5", "space_group": "P6/mmm", "share_of_atoms": 0.632, "formation_energy_eV_per_atom": -0.83, "structure_is_from": "the Materials Project"}, {"formula": "PtAg", "space_group": "R-3m", "share_of_atoms": 0.21, "formation_energy_eV_per_atom": -0.082, "structure_is_from": "the Materials Project"}, {"formula": "Pt", "share_of_atoms": 0.158}], "energy_above_that_mixture_meV_per_atom": 24}, "notes_on_the_results": {"notes": ["No lower state came from starting with parallel or opposed spins."]}, "run_times": {"relaxation_and_ground_state": ["The learned potential PET-MAD, first guess at the structure, which DFT may not use (19 atoms): 16 s on 4 vCPUs (AMD EPYC).", "Our DFT code, r²SCAN single point, 3 runs (19 atoms): from 24 s (108 k-points, light settings) to 42 s (32 k-points, spin-polarised) on 4 vCPUs (Intel Xeon), summing to 92 s.", "Our DFT code, r²SCAN single point, 9 runs: from 7 s (19 atoms, 108 k-points, spin-polarised, light settings) to 1.9 min (38 atoms, 4×4×4 k-mesh, spin-polarised, light settings) on 16 vCPUs, summing to 5.3 min.", "Our DFT code, r²SCAN relaxation (19 atoms, 112 k-points, 5 steps): 34 s on 16 vCPUs (Intel Xeon).", "Our DFT code, r²SCAN single point with band energies (19 atoms, 175 k-points, bands at 92 k-points): 38 s on 16 vCPUs (Intel Xeon).", "Our DFT code, r²SCAN single point with density of states (19 atoms, 54 k-points, 432-point k-mesh for the density of states): 16 s on 16 vCPUs (Intel Xeon).", "Our DFT code, r²SCAN+SOC single point with density of states (19 atoms, 54 k-points, 432-point k-mesh for the density of states): 45 s on 16 vCPUs (Intel Xeon).", "Together these used 2.1 vCPU-hours."]}}